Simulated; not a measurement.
{"formula": "NaBH4", "space_group": "P4_2/nmc", "property": "the elastic constants, and the bulk, shear and Young's moduli", "method": {"name": "small strains, starting from the crystal as relaxed in SCAN", "program": "VASP 6.6.1", "run_in": "SCAN", "as_run": ["VASP strained the relaxed crystal, in SCAN."], "by_quantity": ["elastic constant C₁₁, elastic constant C₁₂, elastic constant C₁₃, elastic constant C₃₃, elastic constant C₄₄, elastic constant C₆₆: SCAN; in the model cell's axes, which needn't be the real crystal's"], "in_general": "The cell is strained slightly along each independent direction, its atoms are relaxed, and the elastic constants are read from the stresses, in the ground state's own method and magnetic order. The moduli are Hill's means for a dense polycrystal at 0 K. They say how a perfect crystal gives at first, and nothing of when it yields or breaks. Our DFT code, VASP or ABINIT gives the forces and stresses, and our own scripts fit the constants to them. Outside our DFT code they also relax the atoms, and they correct VASP's stress for its cutoff.", "caveats": ["At room temperature it is cubic, with its BH₄ ions oriented at random. This is the ordered tetragonal form that it takes when cold."]}, "notes": ["VASP strained the relaxed crystal, in SCAN."], "structure": {"origin_choice": 2, "cell": {"a": 4.264, "c": 5.762}, "sites": [["Na", "2a", 0.75, 0.25, 0.75], ["B", "2b", 0.75, 0.25, 0.25], ["H", "8g", 0.25, 0.5163, 0.6289]], "relaxed_in": "SCAN", "starting_structure": "a calculated one from the Materials Project"}, "values": {"bulk_modulus_in_GPa": 25, "shear_modulus_in_GPa": 12, "Young's_modulus_in_GPa": 31}, "notes_on_the_results": {"notes": ["Elastic constants in GPa (atoms relaxed under strains of about 1%, x along a and y in the plane of a and b): C₁₁ = 47.8, C₁₂ = 10.4, C₁₃ = 13.1, C₃₃ = 52.7, C₄₄ = 8.9, C₆₆ = 9.0.", "A polycrystal, by Hill's mean: bulk modulus 24.6 GPa, shear modulus 12.1 GPa, Young's modulus 31.1 GPa, Poisson's ratio 0.29."]}, "run_times": {"this_calculation": ["The learned potential PET-OMat, finite-difference Hessian to precondition DFT's relaxation, 5 runs (12 atoms): 10 to 12 s each on 4 vCPUs (AMD EPYC), summing to 55 s.", "VASP, SCAN relaxation in a fixed cell for the elastic constants, 4 runs (12 atoms, 245 k-points): from 73 s (3 steps) to 8.0 min (14 steps) on 16 vCPUs, summing to 15 min.", "VASP, SCAN relaxation in a fixed cell for the elastic constants (12 atoms, 245 k-points, 1 step): 81 s on 4 vCPUs (AMD EPYC).", "Together these used 4.3 vCPU-hours."]}}